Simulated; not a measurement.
{"formula": "Be2SnSiP4", "space_group": "I-4", "property": "Pockels effect", "method": {"name": "r²SCAN perturbation theory for χ⁽²⁾, the Raman tensors, the Born charges and the vibrations at Γ, in a clamped cell at 0 K and at low optical frequency", "program": "The DFT code, with our own scripts for combining those by Veithen, Gonze and Ghosez's formula", "known_error": "In our tests on three crystals whose gaps in r²SCAN are under 1.5 eV, CdSe's r was 0.9 times the measured one, GaAs's 1.4 times, and CuCl's had the wrong sign."}, "notes": ["r is in Voigt's notation, with x, y and z along a, b and c. Symmetry gives the entries that aren't listed, and all change sign in the inverted crystal.", "Each largest value is over all polarisations of the light and directions of the field. The field's sense, which isn't given, is the one that makes r positive, and its parts' signs follow that.", "A field E changes the refractive index n by −n³rE/2.", "The values leave out spin–orbit coupling.", "The remaining notes are on the crystal's structure and ground state.", "The gap in r²SCAN is typically 20 to 30% too narrow, by our tests."], "values": {"largest_r_pm_per_V": 1.26, "largest_n3r_pm_per_V": 36.2, "largest_n3r_over_the_permittivity_along_the_field_pm_per_V": 3.29, "of_the_largest_r": {"light_polarised": "at θ = 68° from z and φ = −42° from x", "field": "at θ = 32° from z and φ = −34° from x", "electrons_part_pm_per_V": 1.38, "ions_part_pm_per_V": -0.13, "clamped_permittivity_along_the_field": 11.0, "vibrations_that_give_most": [{"frequency_cm-1": 164, "part_pm_per_V": 0.39, "kinetic_energy": "46% on Sn, 39% on P and 10% on Be"}, {"frequency_cm-1": 378, "part_pm_per_V": -0.24, "kinetic_energy": "83% on P and 12% on Sn"}, {"frequency_cm-1": 554, "part_pm_per_V": -0.13, "kinetic_energy": "77% on Be and 21% on P"}]}, "r_pm_per_V": {"r63": -1.23, "r41": -0.93, "r51": 0.22, "r13": 0.12}, "electrons_parts_pm_per_V": {"r63": -1.23, "r41": -1.27, "r51": 0.27, "r13": 0.26}, "ions_parts_pm_per_V": {"r63": 0.0, "r41": 0.34, "r51": -0.05, "r13": -0.14}, "refractive_indices_for_light_polarised": {"across c": 3.072, "along c": 3.024}}, "structure": {"cell": {"a": 5.262, "c": 10.539}, "sites": [["Be", "2a", 0, 0, 0], ["Be", "2c", 0, 0.5, 0.25], ["Sn", "2b", 0, 0, 0.5], ["Si", "2d", 0, 0.5, 0.75], ["P", "8g", 0.2187, 0.2283, 0.1327]], "relaxed_in": "r²SCAN", "starting_structure": "a calculated one from the Open Quantum Materials Database"}, "ground_state": {"method": "r²SCAN", "program": "dft", "energy_above_hull_meV_per_atom": 18, "magnetic_order": "none"}, "notes_on_the_results": {"notes": ["The electrons' response keeps r²SCAN's own gap, which is about 1.3 eV on its k-mesh, though a mesh can miss the band edges. The cell is clamped, as above its acoustic resonances, so the part that a piezoelectric strain adds is left out.", "The product n³r is largest for about the same light and field as r.", "The ratio of n³r to the clamped permittivity along the field is largest for about the same light and field as r."]}, "run_times": {"this_property": ["r²SCAN DFPT Raman tensors and χ⁽²⁾ with their ground state (8 atoms, 5×5×5 k-mesh, 8×8×8 k-mesh for the density and further k-points of its own for the field's response): 1.7 min on 16 vCPUs (AMD EPYC).", "r²SCAN DFPT Γ-point phonons, permittivity and Born charges with their ground state (8 atoms, 5×5×5 k-mesh, 7×7×7 k-mesh for the density and further k-points of its own for the field's response): 35 s on 16 vCPUs (AMD EPYC).", "Together these used 36 vCPU-minutes."]}}